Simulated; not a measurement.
{"formula": "C12H22CoN4O6", "space_group": "P-1", "property": "relaxed structure and formation energy", "method": {"name": "r²SCAN+rVV10", "program": "dft", "known_error": "On molecular and organic crystals with hydrogen in our tests, none with a Hubbard U, it put 14 formation energies 0.1 eV per atom below their measured enthalpies, and made volumes 5% too small, on average. Its competing phases and elements may have used any of our builds. Put on one zero, their energies agreed within 0.13 meV per atom in nine of ten, but about one magnetic run in fifty ended in another state."}, "notes": ["The hull is built from a list of measured and predicted phases of these elements, in the same method. Most of those were relaxed by a learned potential and then loosely by DFT, which in a few left the potential's cell as it was.", "In our tests the cohesive energies of 22 transition metals missed by 0.4 eV per atom on average, and a compound carries its elements' errors in proportion.", "The formation energy leaves out zero-point energy, which matters with so much hydrogen.", "The cohesive energy is relative to free atoms, and not to free molecules.", "An organic compound can lie far above the hull and still keep, since its bonds change only over high barriers.", "The groups are judged by their atoms' distances, and leave out bonds to metals.", "A label such as N1 counts that element's sites, in the structure's order.", "The formation energy is relative to N₂ molecules, H₂ molecules, ferromagnetic fcc Co (lower in r²SCAN+rVV10 than its usual form), graphite and O₂ molecules.", "Our list of phases has no other structure of this formula, so none was compared.", "Without a U, the gap in r²SCAN+rVV10 of a compound with moments on an open d shell can be several times too narrow.", "r²SCAN+rVV10 can choose the wrong magnetic order, or give one to a crystal that really has none."], "caution": "Some of these results are doubtful; see the notes after them.", "structure": {"cell": {"a": 5.516, "b": 8.53, "c": 8.716, "alpha": 76.05, "beta": 76.81, "gamma": 72.55}, "sites": [["N", "2i", 0.2407, 0.793, 0.902], ["N", "2i", 0.4445, 0.3867, 0.2203], ["H", "2i", 0.035, 0.3511, 0.0376], ["H", "2i", 0.0874, 0.5649, 0.2339], ["H", "2i", 0.0944, 0.3648, 0.3617], ["H", "2i", 0.203, 0.8124, 0.5788], ["H", "2i", 0.2159, 0.1559, 0.7624], ["H", "2i", 0.2308, 0.5063, 0.4087], ["H", "2i", 0.3964, 0.9348, 0.4397], ["H", "2i", 0.3649, 0.419, 0.8126], ["H", "2i", 0.4496, 0.1086, 0.859], ["H", "2i", 0.3928, 0.1539, 0.2005], ["H", "2i", 0.4619, 0.7212, 0.4374], ["Co", "1a", 0, 0, 0], ["C", "2i", 0.1277, 0.868, 0.3375], ["C", "2i", 0.1578, 0.6552, 0.9062], ["C", "2i", 0.1982, 0.4604, 0.3107], ["C", "2i", 0.306, 0.8332, 0.4565], ["C", "2i", 0.3522, 0.5421, 0.8314], ["C", "2i", 0.4816, 0.7639, 0.8244], ["O", "2i", 0.0862, 0.1648, 0.6145], ["O", "2i", 0.2108, 0.9256, 0.1912], ["O", "2i", 0.2605, 0.1476, 0.8703]], "relaxed_in": "r²SCAN+rVV10", "before_relaxation": {"source": "a measured one from the Crystallography Open Database", "space_group": "P-1", "cell": {"a": 5.583, "b": 8.712, "c": 8.957, "alpha": 76.3, "beta": 77.96, "gamma": 72.63}, "sites": [["N", "2i", 0.2357, 0.7947, 0.9037], ["N", "2i", 0.4565, 0.3768, 0.2193], ["H", "2i", 0.001, 0.35, 0.047], ["H", "2i", 0.11, 0.533, 0.251], ["H", "2i", 0.133, 0.359, 0.357], ["H", "2i", 0.217, 0.815, 0.544], ["H", "2i", 0.22, 0.157, 0.7916], ["H", "2i", 0.249, 0.484, 0.398], ["H", "2i", 0.338, 0.936, 0.446], ["H", "2i", 0.363, 0.447, 0.815], ["H", "2i", 0.4209, 0.114, 0.87], ["H", "2i", 0.43, 0.16, 0.195], ["H", "2i", 0.451, 0.773, 0.427], ["Co", "1a", 0, 0, 0], ["C", "2i", 0.1298, 0.8667, 0.3287], ["C", "2i", 0.1586, 0.6573, 0.909], ["C", "2i", 0.2165, 0.4448, 0.3127], ["C", "2i", 0.2972, 0.8426, 0.4497], ["C", "2i", 0.3478, 0.5492, 0.8343], ["C", "2i", 0.4687, 0.7698, 0.825], ["O", "2i", 0.0729, 0.1749, 0.6286], ["O", "2i", 0.2096, 0.9276, 0.1887], ["O", "2i", 0.2606, 0.1466, 0.8801]]}}, "values": {"formation_energy_eV_per_atom": -0.416, "energy_above_hull_meV_per_atom": 132, "cohesive_energy_eV_per_atom": 4.53, "band_gap_eV": 1.77, "gap_is_direct": false, "least_direct_gap_eV": 1.79, "density_g_per_cm3": 1.67, "volume_Å3_per_atom": 8.32, "magnetic_order": "ferromagnetic", "kind_of_order_is_decided_in_this_method": false, "net_moment_μB_per_formula_unit": 3.0, "covalent_groups_of_non_metals_per_formula_unit": {"C4H6N2": 2, "C2H3O2": 2, "H2O": 2}, "dimensions_of_bonding": 0, "is_polar": false, "nearest_neighbours_Å": {"H–O": 0.98, "H–C": 1.08, "C–O": 1.25, "N–C": 1.33, "N–Co": 2.1}, "neighbours": {"N1": "2 C at 1.33 and 1.37 Å (106° apart) and 1 Co at 2.10 Å", "N2": "3 C (1 at 1.35, 1 at 1.37 and 1 at 1.45 Å)", "H1, H2, H3, H4, H6, H7, H8, H10 and H11": "1 C at 1.08 to 1.09 Å", "H5": "1 O at 1.01 Å, facing 1 O at 1.59 Å (O–H···O 167°)", "H9": "1 O at 0.98 Å, facing 1 O at 1.77 Å (O–H···O 169°)", "Co": "2 N at 2.10 Å and 4 O (2 at 2.11 and 2 at 2.14 Å) [CoN₂O₄ octahedron]", "C1": "2 O at 1.25 and 1.28 Å (124° apart) and 1 C at 1.51 Å", "C2 and C5": "1 H at 1.08 Å, 1 C at 1.37 Å and 1 N at 1.37 Å (C–C–N 106 to 110°)", "C3": "3 H at 1.09 Å and 1 N at 1.45 Å", "C4": "3 H at 1.09 Å and 1 C at 1.51 Å", "C6": "1 H at 1.08 Å and 2 N at 1.33 and 1.35 Å (N–C–N 111°)", "O1": "1 C at 1.25 Å", "O2": "1 C at 1.28 Å and 1 Co at 2.11 Å (C–O–Co 126°)", "O3": "2 H at 0.98 and 1.01 Å (107° apart) and 1 Co at 2.14 Å"}, "lowest_mixture_of_other_formulas": [{"formula": "NH3·H2O", "space_group": "Pbca", "share_of_atoms": 0.467, "formation_energy_eV_per_atom": -0.675}, {"formula": "C", "share_of_atoms": 0.256}, {"formula": "(NH4)2CO3·H2O", "space_group": "Pnma", "share_of_atoms": 0.189, "formation_energy_eV_per_atom": -0.855, "structure_is_from": "OQMD"}, {"formula": "H2O", "space_group": "R-3", "share_of_atoms": 0.067, "formation_energy_eV_per_atom": -1.067, "structure_is_from": "the Materials Project"}, {"formula": "Co", "share_of_atoms": 0.022}], "energy_above_that_mixture_meV_per_atom": 132}, "measured": ["Measured at 100 K: a = 5.583 Å, b = 8.712 Å, c = 8.957 Å, α = 76.30°, β = 77.96° and γ = 72.63° (Acta Crystallographica E, 2006; COD 2209775). The relaxed volume is 6.3% smaller. In the measured cell, the relaxed fractional coordinates put every atom but H within 0.17 Å of its measured place, and every H within 0.43 Å. A measured place of H is often rough, above all where it was found with X-rays, which hardly see H and put it too near the atom that it is bonded to.", "Measured: volume 8.88 Å³/atom (100 K, diffraction)."], "notes_on_the_results": {"notes": ["DFT reaches this structure both by itself and after a learned potential has taken the relaxation's first steps. No distortion of lower symmetry was looked for, except any that an order of spins or orbitals brings, so the crystal may be unstable against one.", "Another state ties with parallel spins, which are shown by convention.", "The lowest orders that were compared lie within 1 meV per magnetic atom of each other, so in this method the crystal would order only below about 10 K, if at all, unless other pairs of spins couple more strongly.", "Its volume ends 6% smaller than in the measured structure from which it began. The calculation leaves out thermal and zero-point expansion.", "The strongest bonds, judged by their lengths, form separate CoC₁₂O₆N₄H₂₂ groups, and the shortest contact between those is H–O at 1.77 Å. Between atoms other than H it is O–O at 2.75 Å.", "The magnetic order is undecided, since the lowest states are too close to rank with confidence.", "The band gap is indirect, from Γ to the zone-boundary point k = (0, 0.5, 0.5). Both edges of the gap belong to the minority spin. The least direct gap within one spin lies at Γ. Here k is in the reciprocal axes of the conventional cell."]}, "run_times": {"relaxation_and_ground_state": ["The learned potential PET-OMat, first guess at the structure, which DFT may not use (45 atoms): 21 s on 4 vCPUs (Intel Xeon).", "r²SCAN+rVV10 single point, 19 runs: from 8 s (45 atoms, 18 k-points, light settings) to 63 s (45 atoms, 120 k-points, spin-polarised) on 16 vCPUs (AMD EPYC), summing to 5.3 min.", "r²SCAN+rVV10 relaxation, 8 runs (spin-polarised): from 17 s (45 atoms, 24 k-points, 2 steps) to 84 s (90 atoms, 60 k-points, 2 steps) on 16 vCPUs (AMD EPYC), summing to 7.0 min.", "r²SCAN+rVV10 single point with band energies, 2 runs (45 atoms, 120 k-points, spin-polarised): 48 s (bands at 30 k-points) and 58 s (bands at 112 k-points) on 16 vCPUs (AMD EPYC).", "Together these used 3.8 vCPU-hours."]}}